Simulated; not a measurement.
{"series": "Defects on Be's site in BeO, at a charge of −1, as scatterers of heat", "what_changes": "the guest", "about": "These values are gathered from the members' own records, and the series may have further members that aren't given here. A pair of members is compared in the methods that have both. The methods disagree on it if two put it in opposite orders, each by more than any stated margin, and it's otherwise too close to tell if one is within that margin. Signs are counted likewise. A percentage is null where the mean size is within the margin. Agreement between methods doesn't show that they're right.", "quantities": [{"quantity": "the thermal resistivity that 1e20 defects per cm³ add at 300 K, in m K/kW", "methods_and_checks": ["Each value is from VASP's force constants in that method, our T-matrix for one defect, and phono3py's Boltzmann equation, with our own sum over the three lowest branches. HSE06 and PBEsol take part of their force constants from r²SCAN, so the three aren't independent. Scattering by free carriers is left out, and for dopants that give them the measured added resistivity is typically four times r²SCAN's. For other impurities r²SCAN's is typically off by a factor of 1.6, either way. Both missed our pass mark of 1.5. Defects nearly always lower the conductivity, so the tally of signs says little here."], "members": [{"member": "Li", "r²SCAN": 1.51, "HSE06": 1.44, "PBEsol": 1.43}, {"member": "B", "note": "In r²SCAN the guest has moved 0.8 Å off the site of the Be that it replaces, so it isn't a plain substitution.", "r²SCAN": 4.91, "HSE06": 4.52, "PBEsol": 4.35}, {"member": "Cr", "r²SCAN": 4.18, "HSE06": 3.87, "PBEsol": 3.86}, {"member": "Ga", "r²SCAN": 6.86, "HSE06": 6.47, "PBEsol": 6.27}, {"member": "In", "r²SCAN": 7.5, "HSE06": 7.0, "PBEsol": 6.74}], "agreement": {"all methods": {"on_each_member's_sign": {"agree": 5, "disagree": 0}, "on_each_pair's_order": {"agree": 10, "disagree": 0}}, "HSE06 against r²SCAN": {"on_each_member's_sign": {"agree": 5, "disagree": 0}, "on_each_pair's_order": {"agree": 10, "disagree": 0}, "mean_difference": -0.332, "mean_absolute_difference_as_percent_of_the_mean_size": 6.7, "mean_absolute_difference_in_changes_between_members_as_percent_of_their_mean_size": 6.4}, "PBEsol against r²SCAN": {"on_each_member's_sign": {"agree": 5, "disagree": 0}, "on_each_pair's_order": {"agree": 10, "disagree": 0}, "mean_difference": -0.462, "mean_absolute_difference_as_percent_of_the_mean_size": 9.3, "mean_absolute_difference_in_changes_between_members_as_percent_of_their_mean_size": 11.1}}}, {"quantity": "the fall in the conductivity, as a mean over directions, at 300 K with 1e20 defects per cm³, in per cent", "methods_and_checks": ["Each value is from VASP's force constants in that method, our T-matrix for one defect, and phono3py's Boltzmann equation, with our own sum over the three lowest branches. HSE06 and PBEsol take part of their force constants from r²SCAN, so the three aren't independent. Scattering by free carriers is left out, and for dopants that give them the measured added resistivity is typically four times r²SCAN's. For other impurities r²SCAN's is typically off by a factor of 1.6, either way. Both missed our pass mark of 1.5. Defects nearly always lower the conductivity, so the tally of signs says little here."], "members": [{"member": "Li", "r²SCAN": 34.4, "HSE06": 35.2, "PBEsol": 34.3}, {"member": "B", "note": "In r²SCAN the guest has moved 0.8 Å off the site of the Be that it replaces, so it isn't a plain substitution.", "r²SCAN": 63.1, "HSE06": 63.1, "PBEsol": 61.5}, {"member": "Cr", "r²SCAN": 59.3, "HSE06": 59.3, "PBEsol": 58.6}, {"member": "Ga", "r²SCAN": 70.5, "HSE06": 70.9, "PBEsol": 69.7}, {"member": "In", "r²SCAN": 72.3, "HSE06": 72.5, "PBEsol": 71.2}], "agreement": {"margin": 1.0, "all methods": {"on_each_member's_sign": {"agree": 5, "disagree": 0}, "on_each_pair's_order": {"agree": 10, "disagree": 0}}, "HSE06 against r²SCAN": {"on_each_member's_sign": {"agree": 5, "disagree": 0}, "on_each_pair's_order": {"agree": 10, "disagree": 0}, "mean_difference": 0.28, "mean_absolute_difference_as_percent_of_the_mean_size": 0.5, "mean_absolute_difference_in_changes_between_members_as_percent_of_their_mean_size": 2.3}, "PBEsol against r²SCAN": {"on_each_member's_sign": {"agree": 5, "disagree": 0}, "on_each_pair's_order": {"agree": 10, "disagree": 0}, "mean_difference": -0.86, "mean_absolute_difference_as_percent_of_the_mean_size": 1.4, "mean_absolute_difference_in_changes_between_members_as_percent_of_their_mean_size": 3.9}}}, {"quantity": "the guest's mean stiffness against being moved alone, as a change in per cent from that of the atom that it replaces", "methods_and_checks": ["Each value is from VASP's force constants in that method, our T-matrix for one defect, and phono3py's Boltzmann equation, with our own sum over the three lowest branches. HSE06 and PBEsol take part of their force constants from r²SCAN, so the three aren't independent. Scattering by free carriers is left out, and for dopants that give them the measured added resistivity is typically four times r²SCAN's. For other impurities r²SCAN's is typically off by a factor of 1.6, either way. Both missed our pass mark of 1.5."], "members": [{"member": "Li", "r²SCAN": -37.0, "HSE06": -41.0, "PBEsol": -41.0}, {"member": "B", "note": "In r²SCAN the guest has moved 0.8 Å off the site of the Be that it replaces, so it isn't a plain substitution.", "r²SCAN": 59.0, "HSE06": 60.0, "PBEsol": 55.0}, {"member": "Cr", "r²SCAN": -15.0, "HSE06": -21.0, "PBEsol": -21.0}, {"member": "Ga", "r²SCAN": -21.0, "HSE06": -25.0, "PBEsol": -28.0}, {"member": "In", "r²SCAN": 6.0, "HSE06": 2.0, "PBEsol": 0.0}], "agreement": {"margin": 2.0, "all methods": {"on_each_member's_sign": {"agree": 4, "disagree": 0, "too_close_to_tell": 1}, "on_each_pair's_order": {"agree": 10, "disagree": 0}}, "HSE06 against r²SCAN": {"on_each_member's_sign": {"agree": 4, "disagree": 0, "too_close_to_tell": 1}, "on_each_pair's_order": {"agree": 10, "disagree": 0}, "mean_difference": -3.4, "mean_absolute_difference_as_percent_of_the_mean_size": 13.8, "mean_absolute_difference_in_changes_between_members_as_percent_of_their_mean_size": 6.4}, "PBEsol against r²SCAN": {"on_each_member's_sign": {"agree": 4, "disagree": 0, "too_close_to_tell": 1}, "on_each_pair's_order": {"agree": 10, "disagree": 0}, "mean_difference": -5.4, "mean_absolute_difference_as_percent_of_the_mean_size": 19.6, "mean_absolute_difference_in_changes_between_members_as_percent_of_their_mean_size": 3.7}}}]}